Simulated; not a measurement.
{"formula": "La4Zn3Sb8", "space_group": "I-42m", "property": "relaxed structure and formation energy", "method": {"name": "r²SCAN+rVV10", "program": "dft"}, "notes": ["A learned potential took the relaxation's first steps, and DFT finished it. No distortion of lower symmetry was looked for, except any that an order of spins or orbitals brings, so the crystal may be unstable against one.", "The values with spin–orbit coupling rest on a further run, with no atom moved. All the others leave it out.", "The hull is built from a list of measured and predicted phases of these elements, in the same method. Most of those were relaxed by a learned potential and then loosely by DFT, which in a few left the potential's cell as it was.", "The states at the Fermi level are averaged over about 0.1 eV.", "A label such as Zn1 counts that element's sites, in the structure's order.", "The formation energy is relative to double hcp La, hcp Zn and rhombohedral Sb.", "Our list of phases has no other structure of this formula, so none was compared."], "structure": {"cell": {"a": 6.244, "c": 20.995}, "sites": [["La", "8i", 0.2468, 0.2468, 0.1308], ["Zn", "2a", 0, 0, 0], ["Zn", "4c", 0, 0.5, 0], ["Sb", "4d", 0, 0.5, 0.25], ["Sb", "4e", 0, 0, 0.2507], ["Sb", "8i", 0.2467, 0.2467, 0.4245]], "relaxed_in": "r²SCAN+rVV10", "before_relaxation": {"source": "a calculated one, made by putting other elements into a structure from the Materials Project or the Crystallography Open Database and relaxing it with the learned potential PET-OMat", "space_group": "I-42m", "cell": {"a": 6.288, "c": 21.064}, "sites": [["La", "8i", 0.2471, 0.2471, 0.1299], ["Zn", "2a", 0, 0, 0], ["Zn", "4c", 0, 0.5, 0], ["Sb", "4d", 0, 0.5, 0.25], ["Sb", "4e", 0, 0, 0.2506], ["Sb", "8i", 0.2475, 0.2475, 0.4216]]}}, "values": {"formation_energy_eV_per_atom": -0.889, "energy_above_hull_meV_per_atom": 0, "cohesive_energy_eV_per_atom": 3.84, "band_gap_eV": 0.0, "states_at_fermi_level_per_eV_per_atom": 0.21, "unenhanced_sommerfeld_coefficient_mJ_per_K2_per_mol_of_atoms": 0.49, "density_g_per_cm3": 7.0, "volume_Å3_per_atom": 27.29, "magnetic_order": "none", "formation_energy_with_spin_orbit_eV_per_atom": -0.89, "band_gap_with_spin_orbit_eV": 0.0, "states_at_fermi_level_with_spin_orbit_per_eV_per_atom": 0.21, "dimensions_of_bonding": 3, "is_polar": false, "nearest_neighbours_Å": {"Zn–Sb": 2.72, "Sb–Sb": 3.12, "La–Sb": 3.33}, "neighbours": {"La": "8 Sb (5 at 3.33 and 3 at 3.34 Å) and 3 Zn (1 at 3.51 and 2 at 3.52 Å)", "Zn1": "4 Sb at 2.74 Å, 4 Zn at 3.12 Å and 4 La at 3.51 Å", "Zn2": "4 Sb at 2.72 Å, 2 Zn at 3.12 Å and 4 La at 3.52 Å", "Sb1": "4 Sb at 3.12 Å and 4 La at 3.34 Å", "Sb2": "4 Sb at 3.12 Å and 4 La (2 at 3.33 and 2 at 3.34 Å)", "Sb3": "3 Zn (2 at 2.72 and 1 at 2.74 Å) and 4 La at 3.33 Å"}, "lowest_mixture_of_other_formulas": [{"formula": "La2ZnSb4", "space_group": "P-4m2", "share_of_atoms": 0.917, "formation_energy_eV_per_atom": -0.947, "structure_is_from": "the Materials Project"}, {"formula": "LaZn13", "space_group": "Fm-3c", "share_of_atoms": 0.064, "formation_energy_eV_per_atom": -0.25, "structure_is_from": "the Materials Project"}, {"formula": "ZnSb", "space_group": "Pbca", "share_of_atoms": 0.018, "formation_energy_eV_per_atom": -0.055, "structure_is_from": "the Materials Project"}], "energy_above_that_mixture_meV_per_atom": -3}, "notes_on_the_results": {"notes": ["No lower state came from starting with parallel spins.", "Its electrons could fill whole bands, but these overlap the next by at least 1.04 eV."], "on_the_method": {"known_error": "On compounds with a large volume per atom in our tests, it missed measured formation enthalpies by 0.06 eV per atom and volumes by 1.7% on average. Its competing phases and elements may have used any of our builds. Put on one zero, their energies agreed within 0.13 meV per atom in nine of ten, but about one magnetic run in fifty ended in another state."}}, "run_times": {"relaxation_and_ground_state": ["r²SCAN+rVV10 single point, 2 runs (15 atoms): 25 s (100 k-points, light settings) and 40 s (32 k-points, spin-polarised) on 4 vCPUs (AMD EPYC).", "r²SCAN+rVV10 single point, 3 runs (15 atoms): from 13 s (243 k-points) to 17 s (100 k-points, spin-polarised, light settings) on 16 vCPUs (AMD EPYC), summing to 45 s.", "r²SCAN+rVV10 relaxation (15 atoms, 100 k-points, 6 steps): 20 s on 16 vCPUs (AMD EPYC).", "r²SCAN+rVV10 single point with band energies (15 atoms, 147 k-points, bands at 60 k-points): 26 s on 16 vCPUs (AMD EPYC).", "r²SCAN+rVV10 single point with density of states (15 atoms, 75 k-points, 600-point k-mesh for the density of states): 21 s on 16 vCPUs (AMD EPYC).", "r²SCAN+rVV10+SOC single point with density of states (15 atoms, 75 k-points, 600-point k-mesh for the density of states): 70 s on 16 vCPUs (AMD EPYC).", "Together these used 53 vCPU-minutes."]}}